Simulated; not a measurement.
{"film": "amorphous In–Zn oxide (In:Zn = 1:2)", "defect": "one added H", "series": "Added H atoms in amorphous In–Zn oxide (In:Zn = 1:2), from site to site", "method": "Plane-wave PAW DFT in our DFT code, at the one k-point (¼, ¼, ¼) and at the film's own fixed lattice. r²SCAN found the structures, with the middle of a smooth cutoff at 330 eV in the searches and then at 540 eV. HSE06, DD-PBE0 and HISS are single points at those structures, at 510 eV. DD-PBE0 has 1/ε∞ = 0.249 of exact exchange, by the film's calculated ε∞, and HISS is a double range-separated hybrid. An even number of electrons was relaxed without spin, and then tested for a lower magnetic state in r²SCAN, but in the hybrids only at saddles with a narrow gap. \"HSE06, relaxed\" is no single point, but has each structure converged again in HSE06. At each charge DFT relaxed starting structures about the site, and for a full shell that stayed there a learned potential proposed more. The lowest form at the site was taken, which needn't be the lowest in the cell. Where hops were searched, it then settled, step by step, into any lower minimum that it reaches with its electrons kept, either over less than 0.2 eV or, if that minimum is no hop away, by a way no higher than its lowest hop. Values are for the settled form unless they say otherwise. H was searched throughout one sphere, of radius 3.5 Å about an O, so its forms lie at different places. At +1 it's a hydroxyl. At −1 it was searched as H⁻ on metal, and separately as a hydroxyl beside two electrons that metals trap within 4.2 Å of the H, and a level takes the lower of those in each method unless it says otherwise. That second search mostly began by drawing two metals together as the O between them made way. It had no learned potential, hops or settling, so how fast its form arises is unknown, and charge 0 wasn't started from it. A formation energy has the Fermi level at the conduction edge, counts O from ½O₂ and H from ½H₂ at rest, and has Kumagai and Oba's correction for a charge's images. A level (q/q′) is the Fermi level at which those charges tie. Levels are counted from the same method's conduction edge in the perfect cell, with its atoms at rest, so a negative one is in the gap and a positive one in the band. That edge is at Γ, from a 2×2×2 mesh. Electrons that spread over more than a quarter of the atoms are the band's, and give no value. Atoms' shares and charges, lengths and harmonic wavenumbers are r²SCAN's. A free energy adds the ideal gas and three modes for each atom that comes or goes, and no other change in the film's vibrations or edges. To see whether the glass itself had relaxed, each full shell's form was undone, with any missing O put back in the best of up to 25 holes. A form one hop away wasn't, and may include such a gain. It's the end of one of the lowest few hops, and others may end lower. In, Ga and Zn count as bonded to O within 2.65, 2.35 and 2.5 Å, and to H within 2.45, 2.2 and 2.25. A bond to O is broken or made if it passes that by 0.15 Å on both sides. Coordinates are in Å from the O, the vacant site, the H or the middle of two H.", "film's_making": "The film is modelled by 7 cubic, periodic and stoichiometric cells of 156 atoms, with no surface and no hydrogen of their own. A learned potential cooled each from a melt, at 10 K/ps from 1,900 to 700 K, at no pressure. 1 more of this film's cells was dropped for beginning to crystallise. r²SCAN relaxed the cells to zero pressure, though a cube keeps a shear stress of about 1 GPa, and aged them: it put a vacancy (neutral, and +2) or a proton at each O, or a hydride beside each metal atom, relaxed, undid that and relaxed again, and kept any form that was over 0.04 eV lower with no O–O or metal–metal bond. A wider search can still find lower ones. A sputtered or ALD film isn't made so, and its structure may differ.", "known_errors": "At 34 sites r²SCAN's search was repeated with twice the effort and another seed. Of their 60 forms, 49 kept their energy within 0.05 eV. Seven came out lower, by up to 0.4 eV (about 30% of r²SCAN's gap), and four higher, by up to 0.75. Forms in five compositions were relaxed again in cells eight times as large, in r²SCAN at the lower cutoff and with no new search. Some bare vacancies then gave their electrons to the band, and fell by 0.4 to 1.5 eV (30% of r²SCAN's gap or more), so the small cell can hold forms that a film wouldn't. They were all three neutral ones whose filled level lay within 0.3 eV of the conduction edge, three of 13 from there to 0.7, and seven of nine at +1 within 0.6, but none of 13 deeper forms. With electrons kept at the defect, 39 levels moved by 0.05 eV (root mean square; 4% of that gap), and 81 formation energies by 0.06, but 20 others, in which more than five atoms move over 0.5 Å, by 0.18 (15%). At the same structures, 16 r²SCAN levels differed in VASP by 0.04 eV, and 40 formation energies by 0.07 (root mean squares; 3 and 5% of the gap). From each method's conduction edge, 29 levels lay on average 0.57 eV higher in r²SCAN than in the RPA with G₀W₀'s edge, and 0.40 higher in HSE06 (19 and 14% of G₀W₀'s gap). DD-PBE0's and HISS's differed from the RPA's by 2 and 5% of it (root mean squares), though their gaps are 17% wider. Those tests were made before the hydroxyl was searched at −1. With about twice the starts its energy stayed within 0.05 eV at 17 of 24 sites, fell at six, by up to 0.3 eV (about 25% of r²SCAN's gap), and rose at one, by 0.4. A site then also starts from the whole cell's other minima, which lowered about one in eight, by a median of 0.3 eV and up to 1.2. Others may be missed by as much. In cells eight times as large, 20 forms with two electrons trapped beside one H were relaxed again too. Five of the nine whose filled level lay over r²SCAN's conduction edge or within 0.3 eV of it gave them to the band, but none of 11 deeper ones. With their electrons kept, their levels moved by 0.05 eV (root mean square; 3% of r²SCAN's gap). With the hydroxyl, 13 r²SCAN levels differed in VASP by 0.02 eV (2% of the gap), and 11 lay on average 0.57 eV over the RPA's, HSE06's 0.36 over, DD-PBE0's 0.04 under and HISS's 0.06 over (19, 12, 1 and 2% of G₀W₀'s gap). The correction for images puts its whole charge at the H, which by a model of two point charges lowers its level by about 0.02 eV.", "lab_check": "We found no measured thermodynamic level or formation energy of this defect in an amorphous film, so those and their trends with composition are unchecked. r²SCAN and HSE06 make H a shallow donor in crystalline ZnO, In₂O₃ and β-Ga₂O₃, as H or muonium is observed to be, while DD-PBE0 and HISS put its (+1/−1) level 0.3 eV under β-Ga₂O₃'s conduction edge. In dense amorphous InGaZnO₄ each method makes the lowest H⁺ stabler than the lowest H⁻ up to the conduction edge, in all eight cells, and in HSE06 no neutral atom was stable at any of 58 sites, as measured carriers and muons imply. A hydroxyl beside two trapped electrons, which was searched after that check, is stabler than the cell's lowest H⁺ at the edge in one of them in DD-PBE0 and HISS, and in none in r²SCAN or HSE06. With no bar set, H⁻'s filled level there (at the 50 or so sites where it stood out from the valence band) was on average 27% shallower in HSE06 than a measured state that grows with H but may be OH's, and 3 to 6% deeper in HISS and DD-PBE0. Five of hydrogen's harmonic wavenumbers in crystalline ZnO and In₂O₃ were 5.3% from measured ones in r²SCAN (root mean square, with the stretches' anharmonicity taken out), which just misses our bar of 5%. HSE06's gap of amorphous InGaZnO₄ is 21% under measured ones, and DD-PBE0's and HISS's are 8 to 9% over.", "cell": {"atoms": "In24 Zn48 O84", "side_Å": 12.53, "film's_density_g/cm³": 6.17}, "site": "cell 2, site 138, an O that was chosen at random, apart from its cell's others", "cell's_gap_eV": {"r²SCAN": 0.82, "HSE06": 1.93, "DD-PBE0": 2.61, "HISS": 2.83, "HSE06, relaxed": 2.02}, "calculated_static_permittivity_in_the_correction": 14.1, "charges": [{"charge": "+1", "starting_structures": "51, of which 7 went to another place or bonding", "hydrogen_is": "a hydroxyl", "hydrogen": [{"nearest_O_Å": 1.03, "next_O_Å": 1.49, "between_those_O_Å": 2.51, "nearest_O's_metals": "Zn at 1.95 Å (4 O), Zn at 1.99 Å (4 O), Zn at 2.04 Å (4 O)", "Bader_charge_e": 0.64}], "from_the_chosen_site_Å": 3.11, "film's_change": {"furthest_move": "Zn by 1.40 Å", "move_over_0.5_Å": "2 Zn and 1 O", "bonds_broken": "1 In–O and 2 Zn–O", "bonds_made": "3 Zn–O"}, "atoms_within_3.5_Å_xyz": "H 0.00 0.00 0.00; O -0.58 -0.13 0.84; O 0.81 0.41 -1.18; Zn -0.63 1.78 1.54; Zn 1.05 -1.60 -1.75; Zn 0.26 -0.70 2.50; Zn -2.29 -1.14 0.69; Zn -0.70 1.00 -2.42; O 1.22 2.29 1.21; O 2.23 -2.01 -0.14; In 3.05 -0.07 -0.50; O -2.29 1.47 -1.52; In 1.40 2.62 -0.99; O -0.20 -3.08 -1.44; O -2.91 -1.52 -1.14", "H's_wavenumbers_cm⁻¹": [2459, 1208, 1160], "formation_energy_eV": {"r²SCAN": -1.05, "HSE06": -0.9, "DD-PBE0": -0.6, "HISS": -0.53}, "of_which_the_images'_correction_in_r²SCAN_eV": 0.07}, {"charge": "0", "searched_without": "any start from the hydroxyl beside trapped electrons, which with one electron may be a form too, and the lowest", "starting_structures": "2, of which 1 trapped their charge elsewhere in the film and 1 gave electrons to the conduction band", "no_form": "r²SCAN found none here, and the hybrids weren't tried."}, {"charge": "−1", "searched_as": "H⁻ on metal", "starting_structures": "45, of which 5 gave electrons to the conduction band and 6 went to another place or bonding", "hydrogen_is": "H on metal", "hydrogen": [{"nearest_O_Å": 2.587, "its_metals": "Zn at 1.65 Å (3 O), In at 1.86 Å (4 O)", "Bader_charge_e": -0.42}], "from_the_chosen_site_Å": 2.31, "film's_change": {"furthest_move": "Zn by 1.02 Å", "move_over_0.5_Å": "2 Zn and 2 O", "bonds_broken": "3 Zn–O", "bonds_made": "2 Zn–O"}, "atoms_within_3.5_Å_xyz": "H 0.00 0.00 0.00; Zn -1.49 0.10 -0.70; In 0.72 -1.72 0.08; O 2.52 -0.45 0.40; O -0.92 1.77 -1.68; O -1.27 -2.16 0.74; Zn 2.20 1.48 -0.08; O 0.81 2.35 1.03; Zn -0.92 2.63 0.07; Zn 0.60 1.09 2.54; O -2.51 1.45 0.36; O -1.26 0.61 2.79; O 0.46 -2.33 -2.06; Zn -2.03 -1.16 2.19; O -2.41 -0.64 -2.17", "H's_wavenumbers_cm⁻¹": [1562, 1156, 493], "highest_filled_Kohn–Sham_level_with_over_8%_on_H,_where_near_or_over_the_valence_edge_eV": {"HISS": -2.88}, "formation_energy_eV": {"r²SCAN": 1.35, "HSE06": 1.34, "DD-PBE0": 1.03, "HISS": 1.06}, "of_which_the_images'_correction_in_r²SCAN_eV": 0.07, "to_add_for_a_free_energy_eV": {"for its H, against 0.05 bar of H₂": {"100 °C": 0.31}}}, {"charge": "−1", "searched_as": "a hydroxyl beside two trapped electrons", "starting_structures": "101, of which 67 gave electrons to the conduction band, 4 trapped their charge elsewhere in the film and 4 went to another place or bonding", "hydrogen_is": "a hydroxyl", "hydrogen": [{"nearest_O_Å": 0.969, "next_O_Å": 2.71, "between_those_O_Å": 3.3, "nearest_O's_metals": "Zn at 1.99 Å (4 O), Zn at 2.04 Å (4 O), Zn at 2.06 Å (4 O)", "Bader_charge_e": 0.55}], "trapped_electrons": {"of_the_highest_filled_level": "In with 4 O has 15% (and gains 0.74 e), Zn with 3 O has 13% (and gains 0.35 e)", "closest_of_those_metals": "In–Zn at 2.68 Å, against 3.05 in the perfect film"}, "from_the_chosen_site_Å": 3.01, "film's_change": {"furthest_move": "O by 1.96 Å", "move_over_0.5_Å": "4 O, 1 In and 2 Zn", "bonds_broken": "1 In–O and 3 Zn–O", "bonds_made": "2 In–O and 3 Zn–O"}, "atoms_within_3.5_Å_xyz": "H 0.00 0.00 0.00; O 0.05 -0.38 -0.89; Zn -1.78 -0.19 -1.78; Zn 1.89 -0.29 -1.65; In 0.01 0.49 2.48; Zn -0.05 -2.43 -1.04; O 1.15 -1.31 2.07; Zn -1.68 1.95 1.01; O -2.64 1.38 -0.60; O -1.09 -2.99 0.49; O 3.25 -0.41 -0.30; Zn 2.57 -1.90 0.79; O 1.71 -2.98 -0.57", "H's_wavenumbers_cm⁻¹": [3604, 824, 542], "trapped_electrons'_Kohn–Sham_level_eV": {"r²SCAN": -0.61, "HSE06": -1.32, "DD-PBE0": -1.98, "HISS": -1.91, "HSE06, relaxed": -1.34}, "formation_energy_eV": {"r²SCAN": 0.6, "HSE06": 0.44, "DD-PBE0": 0.13, "HISS": 0.22, "HSE06, relaxed": 0.41}, "of_which_the_images'_correction_in_r²SCAN_eV": 0.09, "relaxed_at_+1,_in_r²SCAN_at_the_lower_cutoff": {"over_the_form_given_at_+1_eV": 0.72, "film's_furthest_atom_from_its_first_place_Å": 0.98}}], "level_(+1/−1)_from_the_conduction_edge_eV": {"r²SCAN": 0.83, "HSE06": 0.67, "DD-PBE0": 0.37, "HISS": 0.38}, "that_level_with_each_form_at_−1_eV": {"searched as H⁻ on metal": {"r²SCAN": 1.2, "HSE06": 1.12, "DD-PBE0": 0.81, "HISS": 0.8}, "searched as a hydroxyl beside two trapped electrons": {"r²SCAN": 0.83, "HSE06": 0.67, "DD-PBE0": 0.37, "HISS": 0.38}}, "stable_charge_at_the_conduction_edge,_before_any_hop": {"r²SCAN": "+1", "HSE06": "+1", "DD-PBE0": "+1", "HISS": "+1"}, "those_methods_agree_on_it": true, "notes": ["At charge +1, relaxing in HSE06 led to another structure, with a move of 0.6 Å, so that has no value.", "In the first form at −1, relaxing in HSE06 led to another structure, with a move of 0.6 Å, so that has no value."], "note_on_the_runs": "A run of rough relaxations has up to four, with the time of all and the steps of the longest.", "run_times": ["rough r²SCAN relaxations of a search, in our DFT code, 58 runs (156 to 157 atoms): 69 to 2,281 s each on 4 vCPUs (AMD EPYC, Intel Xeon).", "relaxations with a learned potential, and not DFT, 2 runs (157 atoms): 5 s each on one shared H100.", "r²SCAN relaxation and single point, in our DFT code, 4 runs (156 to 157 atoms): 129 to 582 s each on 8 vCPUs (AMD EPYC, Intel Xeon).", "single points in HSE06, DD-PBE0, HISS, with the search for lower states, in our DFT code, 4 runs (156 to 157 atoms): 40 to 53 s each on one H100.", "HSE06 relaxation and single point, in our DFT code, 4 runs (156 to 157 atoms): 25 to 30 s each on one H100.", "r²SCAN force constants by finite differences, in our DFT code, 3 runs (157 atoms): 318 to 623 s each on 8 vCPUs (Intel Xeon).", "the molecule H₂ in each method, in our DFT code (2 atoms): 80 s on one H200.", "rough r²SCAN relaxations of a search, in our DFT code (156 atoms): 37 s on 8 vCPUs (AMD EPYC).", "single points in r²SCAN, HSE06, DD-PBE0, HISS, with the search for lower states, in our DFT code (156 atoms): 104 s on one H100.", "single points in HSE06, with the search for lower states, in our DFT code (156 atoms): 34 s on one H100."]}